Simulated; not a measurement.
{"material": "amorphous Si₈₂La₁₈ oxide", "family": "silicate glasses and oxynitrides", "design": {"base": "Si", "second": "La", "second_percent": 18, "third": null, "third_percent": 0, "fourth": null, "fourth_percent": 0, "nitrogen": 0}, "nominal_atomic_percent": {"La": 6.19, "O": 65.64, "Si": 28.18}, "method": "The learned potential PET-MAD-S 1.6 cooled 6 melts of about 99 atoms (starting temperature 3900 to 4300 K) at 85 to 94 K/ps, with its pressure corrected to DFT's, to 45% of their starting temperature, and then to 300 K in a few ps. r²SCAN+rVV10 then relaxed each glass's atoms and volume at 0 K. Springs kept the hot anions from pairing. So fast a quench leaves more disorder than a real glass has, and the composition may really crystallise or unmix. VASP then calculated the cells in r²SCAN+rVV10 at one k-point, without spin. A cell counts as relaxed if no force is over 0.15 eV/Å. A learned potential proposes how the ions follow a strain or a field, and directions in which it slides are pinned. That can leave one cell's modulus a fifth too high. The moduli are Voigt's averages, an upper bound. Neighbours are counted within 1.32 times the cation's usual distance to its three nearest anions, and their means are over the cations. The mean bond length averages each kind of bond's median. The formation energy is from the elements' crystals and molecules, whose runs had their own cutoff and k-meshes, with no correction. ε∞ and the Born charges are plain r²SCAN's. The spectrum is VASP's r²SCAN+U, with a U of 3 eV on La's 4f shell, in Dudarev's form. It is of independent electrons on a 2×2×2 mesh, with the empty bands raised by HSE06's shift from r²SCAN+U's levels. Tauc's line is fitted where α is 30,000 to 200,000 per cm, and no gap is given where it ends well below the cells' lowest transitions. The index is at 633 nm, from ε∞ in a finite field, with that spectrum's dispersion.", "check_against_measurements": {"summary": "Against measurements on dense films and bulk glasses of oxides and oxynitrides, this method's mean error, and its root-mean-square error in a change, were: density 1% low and 5% (45 cases); Young's modulus 18% low and 21% (29 cases); index 1% high and 3% (34 cases); dielectric constant κ 3% low and 37% (76 cases); Tauc gap 13% low and 23% (31 cases, and 1 with no value). Over amorphous materials of all sorts, they were 1% high and 2% for 50 bond lengths, and 1% high and 13% for 53 coordination numbers. No formation energy or thermal conductivity was compared. Those cases had no U on La, so the Tauc gap and the index with it haven't been compared with measurements.", "properties": {"density": {"bar": "met", "least_change_taken_as_resolved": "12%"}, "Young's modulus": {"bar": "missed, with an error in a change of 21% (23% among films), against a bar of 11% and 64% for predicting no change", "least_change_taken_as_resolved": "26%"}, "refractive index": {"bar": "missed, with an error in a change of 4.1% among films, against a bar of 3.5% and 19% for predicting no change", "least_change_taken_as_resolved": "7%"}, "dielectric constant κ": {"bar": "missed, with an error in a change of 37% (45% among films), against a bar of 15% and 90% for predicting no change", "least_change_taken_as_resolved": "57%"}, "Tauc gap": {"bar": "missed, with an error in a change of 23%, against a bar of 9% and 39% for predicting no change", "least_change_taken_as_resolved": "26%"}, "mean bond length": {"bar": "missed, with an error in a change of 2.7% among films, against a bar of 2% and 22% for predicting no change", "least_change_taken_as_resolved": "4%"}, "mean coordination number": {"bar": "missed, with an error in a change of 13% (15% among films), against a bar of 10% and 69% for predicting no change", "least_change_taken_as_resolved": "17%"}}}, "density_g_per_cm3": {"mean": 3.096, "standard_error": 0.023, "cells": 6}, "youngs_modulus_gpa": {"mean": 64.966, "standard_error": 4.447, "cells": 6}, "refractive_index": {"mean": 1.593, "standard_error": 0.004, "cells": 4}, "static_dielectric_constant": {"mean": 6.473, "standard_error": 0.22, "cells": 4}, "tauc_gap_ev": {"mean": 6.614, "standard_error": 0.066, "cells": 4}, "mean_coordination": {"mean": 4.426, "standard_error": 0.032, "cells": 6}, "mean_bond_length_angstrom": {"mean": 1.846, "standard_error": 0.009, "cells": 6}, "formation_energy_ev_per_atom": {"mean": -3.109, "standard_error": 0.006, "cells": 6}, "reuss_lower_bound_on_youngs_modulus_gpa": 57.629, "neighbours": {"La": {"O": {"number": 6.389, "median_distance_angstrom": 2.497}}, "O": {"La": {"number": 0.59, "median_distance_angstrom": 2.497}, "Si": {"number": 1.726, "median_distance_angstrom": 1.623}}, "Si": {"O": {"number": 4.006, "median_distance_angstrom": 1.623}}}, "spectrum": {"note": "Near and below the gap it includes the defect states that so fast a quench leaves.", "photon_energy_ev": [5.6, 6.1, 6.6, 7.1, 7.6, 8.1, 8.6, 9.1, 9.6], "epsilon_2": [0.002, 0.005, 0.025, 0.126, 0.346, 0.721, 1.237, 1.517, 1.665]}, "notes_on_the_results": {"remarks": ["HSE06's highest filled and lowest empty levels at Γ, which may be a defect's, lie 6.29, 6.13, 5.96, 5.53 eV apart in the cells. It puts the six levels on each side of the gap 1.19 eV further apart, on average, than r²SCAN+U does.", "Tauc's line is fitted to the cells' mean r²SCAN+U spectrum of independent electrons, raised by that much, where α is 30,000 to 200,000 cm⁻¹. α first reaches 10,000 cm⁻¹ at 6.80 eV and 100,000 cm⁻¹ at 7.90 eV.", "The cells' own indices are 1.582, 1.593, 1.600, 1.600, and those cells' mean density is 3.102 g/cm³."]}, "run_times": ["melt and quench on the learned potential PET-MAD-S 1.6 (with VASP's single points, to correct its pressure), 6 runs (99 atoms): 3,174 to 9,114 s each on 4 vCPUs (AMD EPYC, Intel Xeon).", "r²SCAN+rVV10 relaxation in VASP, 6 runs (99 atoms): 253 to 493 s each on 16 vCPUs (AMD EPYC).", "r²SCAN response to a field in VASP, 4 runs (99 atoms): 1,209 to 3,396 s each on 16 vCPUs (AMD EPYC, Intel Xeon).", "r²SCAN response to a field in VASP (again, by damped steps, as the Born charges had missed their sum rule), 3 runs (99 atoms): 2,414 to 3,447 s each on 16 vCPUs (AMD EPYC).", "r²SCAN+rVV10 force constants in VASP, 4 runs (99 atoms): 699 to 1,872 s each on 16 vCPUs (AMD EPYC).", "r²SCAN+rVV10 elastic constants in VASP, 6 runs (99 atoms): 745 to 1,989 s each on 16 vCPUs (AMD EPYC, Intel Xeon).", "HSE06 levels in VASP, 4 runs (99 atoms): 158 to 273 s each on 16 vCPUs (AMD EPYC).", "r²SCAN+U levels in VASP, 4 runs (99 atoms): 137 to 251 s each on 4 vCPUs (AMD EPYC, Intel Xeon).", "r²SCAN+U optical spectrum in VASP, 4 runs (99 atoms): 429 to 815 s each on 16 vCPUs (AMD EPYC, Intel Xeon)."]}